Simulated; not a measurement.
{"molecule": "HfCl(OH)", "what": "How chloro(hydroxo)hafnium ionises, takes up an electron and breaks into ions, in the gas", "formula": "HClHfO", "ligands": {"OH": "hydroxo"}, "about": "Each species is calculated as one molecule in vacuum, in its lowest form found. Molecules are chosen to fill series, and some have never been made.", "series": ["The ions of MCl(OH), in the gas", "The ions of Hf(OH)X, in the gas", "The ions of HfClX, in the gas", "The ions of HfClₙ(OH), in the gas", "The ions of HfCl₂₋ₙ(OH)ₙ, in the gas", "The ions of HfCl(OH)ₙ, in the gas", "Ions by the loss of Cl from MCl(OH), in the gas", "Ions by the loss of X from Hf(OH)X, in the gas", "Ions by the loss of Cl from HfClX, in the gas", "Ions by the loss of Cl from HfClₙ(OH), in the gas", "Ions by the loss of Cl from HfCl(OH)ₙ, in the gas", "Ions by the loss of OH from MCl(OH), in the gas", "Ions by the loss of OH from Hf(OH)X, in the gas", "Ions by the loss of X from HfClX, in the gas", "Ions by the loss of OH from HfClₙ(OH), in the gas", "Ions by the loss of OH from HfCl(OH)ₙ, in the gas"], "method": {"program": "PySCF 2.15.1, with density fitting. Our own code converges most of its orbitals, by direct minimisation, moves the atoms, and does some of its sums in a faster order.", "structures": "Relaxed in ωB97X-D3(BJ) and def2-TZVP (def2-SVP on C and H past 12 atoms), with core potentials beyond Kr, and with diffuse s and p functions for an anion. Differences of its forces gave the harmonic vibrations. Hirshfeld's charges and spins rest on spherical, spin-restricted Hartree–Fock atoms in their ground configurations, with fractional fillings.", "search": "A neutral's shapes, conformers and spins were searched with the learned potential OrbMol-v2, and then with DFT. Each ion was relaxed in its likely spins, first in def2-SVP, from the neutral's structure, from forms that the potential proposed and, with up to 8 atoms, from stretched and bent ones. It's the lowest form that any start reached, even if its bonds changed. Other isomers weren't searched for, and may lie lower.", "energies": "Differences of single points on those structures, with all electrons and scalar relativity (X2C), in x2c-TZVPPall with diffuse s, p and d functions (on H, x2c-TZVPall with a diffuse s). Each electronic state is the lowest found in ωB97X-D3(BJ), and the other methods start from it. Open shells are unrestricted, and so is a singlet where that was found to lower it. The main method is ωB97M-V, whose VV10 term is added after convergence, and B2GP-PLYP is a double hybrid. Each species has the spin that is lowest in ωB97M-V, unless all three other functionals put another lower. PBE0, and r²SCAN more so, tend to spread a hole or an extra electron too widely, which makes such ions too stable. An anion counts only if it holds its electron, in ωB97M-V and at its own structure, since the energy of one that doesn't depends on the basis.", "CCSD(T)": "On BHandHLYP's determinant of the same state, in x2c-QZVPPall with diffuse s to f functions (on H, x2c-TZVPPall with diffuse s and p). The empty orbitals are cut to the natural ones with fillings over about 10⁻⁴, and MP2 adds the rest. The valence is correlated, with the outer core of groups 1 to 12 and the filled d shell of groups 13 and 14. It isn't extrapolated to a complete basis.", "shared_terms": "Every method's value includes the same spin–orbit shift, from two-component X2C with Boettger's screening, in a split-valence basis, with 30% exact and 70% non-collinear Slater exchange, whose spin part is scaled where a transition metal's spin would otherwise change. In tests that scaling itself lowered a state by up to 0.14 eV (2% of an ionisation energy), and which states had it isn't recorded. The shift can also miss much of a degenerate level's lowering, which matters most in small radicals of heavy metals. Adiabatic values and thresholds are for 0 K, with the same unscaled zero-point energies. Vertical ones have none. An affinity is positive where the anion lies below the neutral.", "neutrals_whose_search_was_refined_in_PBE0-D3(BJ)_in_dft": ["Hf(OH)", "HfCl", "OH"]}, "checks_against_measurements": ["On 24 measured vertical ionisation energies of transition metals' compounds (d⁰ and d¹⁰ halides and oxides, metallocenes and two carbonyls), ωB97M-V is off by a mean of 0.22 eV (2.3%), which passes the limit of 5% that was set beforehand, as do its trends. It had no case like this one, so this counts as unchecked.", "On 23 measured adiabatic ionisation energies of transition metals' compounds (small oxides, carbonyls, Cp compounds and three monofluorides), ωB97M-V is off by a mean of 0.22 eV (2.9%), which passes the limit of 5% that was set beforehand, as do its trends. It had no case like this one, so this counts as unchecked.", "On 36 measured adiabatic electron affinities of transition metals' compounds (mostly oxides and carbonyls, with only two halides), ωB97M-V is off by a mean of 0.20 eV (9.8%), which passes the limit of 12% that was set beforehand, as do its trends. It had no case like this one, so this counts as unchecked.", "On 14 measured vertical detachment energies (two thirds of them of metal halides' closed-shell anions), ωB97M-V is off by a mean of 0.13 eV (2.7%), but that is too few to judge. It gave no value for 1 more. Its mean signed error is -2.0%, and its largest is 0.22 eV. Its differences between related molecules are 17% off, and 5 of the 5 that are clearly not zero have the right sign. The other methods' mean errors are PBE0-D3(BJ) 11.1% on 14, r²SCAN-D4 15.0% on 14, B2GP-PLYP-D3(BJ) 5.4% on 14, CCSD(T) 1.2% on 14.", "On 16 measured thresholds of dissociative ionisation (of halomethanes, three hydrides and three carbonyls), ωB97M-V is off by a mean of 0.25 eV (2.1%), which passes the limit of 3% that was set beforehand, as do its trends. It had no case like this one, so this counts as unchecked.", "Vertical affinities and the other thresholds have no check of their own."], "check_of_the_search": "120 of these molecules, of up to 25 atoms, were drawn at random and calculated again from other starts, with twice the search. Of 63 main-group ones, 59 kept their ionisation energies and adiabatic affinity within 0.05 eV (about 0.5% of an ionisation energy), and in 1 a value changed by over 0.2 eV or only one search found the ion. Of 57 with a transition metal, 54 kept their ionisation energies and adiabatic affinity within 0.05 eV (about 0.5% of an ionisation energy), and in none a value changed by over 0.2 eV or only one search found the ion.", "check_in_a_second_code": "Psi4 1.11 repeated ωB97M-V's single points for 56 small molecules drawn at random, from its own first guess and with no search for the electronic state. Of 99 adiabatic ionisation energies and affinities, 88 agree within 0.02 eV (about 0.2% of an ionisation energy, or 1% of an affinity), and 9 differ by over 0.1 eV. In 8 of those Psi4's total energies are the higher, as they would be if it stopped in a higher state. The median difference is 0.3 meV. ", "doubts": ["Some of these results are doubtful; see the notes after them."], "ionisation": {"vertical_ionisation_energy": {"eV": {"ωB97M-V": 7.71, "PBE0-D3(BJ)": 7.45, "r²SCAN-D4": 7.54, "B2GP-PLYP-D3(BJ)": 7.54, "CCSD(T)": 7.69}, "agreement": "They agree on its sign, and span 0.26 eV (3% of ωB97M-V's).", "of_which_eV": {"spin–orbit": 0.06}}, "adiabatic_ionisation_energy": {"eV": {"ωB97M-V": 7.18, "PBE0-D3(BJ)": 6.84, "r²SCAN-D4": 6.84, "B2GP-PLYP-D3(BJ)": 7.05, "CCSD(T)": 7.23}, "agreement": "They agree on its sign, and span 0.39 eV (5% of ωB97M-V's).", "of_which_eV": {"zero-point": 0.01, "spin–orbit": 0.03}}, "the_ion's_relaxation_from_the_neutral's_structure_in_ωB97M-V_eV": -0.5, "the_orbital_that_is_emptied_in_ωB97M-V": {"percent_on": {"Hf 6s": 65, "Hf 5d": 30}, "rms_radius_Å": 1.8, "without_that_electron_it_is_a": "doublet"}}, "attachment": {"vertical_electron_affinity": {"eV": {"PBE0-D3(BJ)": 0.76, "r²SCAN-D4": 0.7, "B2GP-PLYP-D3(BJ)": 0.61, "CCSD(T)": 0.58}, "of_which_eV": {"spin–orbit": 0.06}}, "adiabatic_electron_affinity": {"eV": {"ωB97M-V": 0.69, "PBE0-D3(BJ)": 0.84, "r²SCAN-D4": 0.77, "B2GP-PLYP-D3(BJ)": 0.74, "CCSD(T)": 0.72}, "agreement": "They agree on its sign, and span 0.15 eV (22% of ωB97M-V's).", "of_which_eV": {"zero-point": 0.03, "spin–orbit": 0.05}}, "anion's_vertical_detachment_energy": {"eV": {"ωB97M-V": 0.82, "PBE0-D3(BJ)": 0.92, "r²SCAN-D4": 0.89, "B2GP-PLYP-D3(BJ)": 0.88, "CCSD(T)": 0.91}, "agreement": "They agree on its sign, and span 0.10 eV (12% of ωB97M-V's).", "of_which_eV": {"spin–orbit": 0.05}}, "the_ion's_relaxation_from_the_neutral's_structure_in_ωB97M-V_eV": -0.11, "the_extra_electron's_orbital_in_the_relaxed_anion_in_ωB97M-V": {"percent_on": {"Hf 5d": 94, "beyond the free atoms' filled and partly filled shells": 6}, "rms_radius_Å": 1.6, "without_that_electron_it_is_a": "singlet"}}, "breaking": {"a_threshold_is": "The least energy that an electron has to bring, for two parts at rest in their lowest forms. An ion can appear later than that, since no barrier or rate of breaking is calculated, and attachment happens only at the molecule's resonances, which aren't calculated either. A negative threshold means that the step gives out energy. To break a bond into neutrals or an ion pair, an electron usually has to excite the molecule first, which can take several eV more than the energy given. Only the breaks that are listed were calculated, and another, such as one within a ligand or the loss of H2 or HX, may need less.", "breaks": [{"parts": [{"species": "Hf(OH)", "name": "hydroxohafnium", "spins": {"Hf(OH)": "doublet", "Hf(OH)⁺": "singlet", "Hf(OH)⁻": "triplet"}, "in_ωB97M-V_eV": {"adiabatic ionisation energy": 6.42, "adiabatic electron affinity": -0.16}}, {"species": "Cl", "name": "chlorine atom", "spins": {"Cl": "doublet", "Cl⁺": "triplet", "Cl⁻": "singlet"}, "in_ωB97M-V_eV": {"adiabatic ionisation energy": 12.99, "adiabatic electron affinity": 3.59}}], "thresholds": [{"bond dissociation energy at 0 K": "HfCl(OH) → Hf(OH) + Cl", "eV": {"ωB97M-V": 5.2, "PBE0-D3(BJ)": 5.09, "r²SCAN-D4": 5.28, "B2GP-PLYP-D3(BJ)": 5.24, "CCSD(T)": 5.19}, "agreement": "They agree on its sign, and span 0.19 eV (4% of ωB97M-V's).", "of_which_eV": {"zero-point": -0.06, "spin–orbit": -0.15}}, {"dissociative ionisation": "e⁻ + HfCl(OH) → Hf(OH)⁺ + Cl + 2 e⁻", "eV": {"ωB97M-V": 11.62, "PBE0-D3(BJ)": 11.51, "r²SCAN-D4": 11.65, "B2GP-PLYP-D3(BJ)": 11.68, "CCSD(T)": 11.69}, "agreement": "They agree on its sign, and span 0.18 eV (2% of ωB97M-V's).", "of_which_eV": {"zero-point": -0.03, "spin–orbit": -0.07}, "dissociation_energy_of_HfCl(OH)⁺_into_these_in_ωB97M-V_eV": 4.44}, {"dissociative ionisation": "e⁻ + HfCl(OH) → Hf(OH) + Cl⁺ + 2 e⁻", "eV": {"ωB97M-V": 18.19, "PBE0-D3(BJ)": 18.06, "r²SCAN-D4": 18.3, "B2GP-PLYP-D3(BJ)": 18.13, "CCSD(T)": 18.09}, "agreement": "They agree on its sign, and span 0.24 eV (1% of ωB97M-V's).", "of_which_eV": {"zero-point": -0.06, "spin–orbit": -0.12}, "dissociation_energy_of_HfCl(OH)⁺_into_these_in_ωB97M-V_eV": 11.01}, {"dissociative attachment": "e⁻ + HfCl(OH) → Hf(OH)⁻ + Cl", "eV": {"ωB97M-V": 5.36, "PBE0-D3(BJ)": 5.0, "r²SCAN-D4": 5.08, "B2GP-PLYP-D3(BJ)": 5.36, "CCSD(T)": 5.24}, "agreement": "They agree on its sign, and span 0.36 eV (7% of ωB97M-V's).", "of_which_eV": {"zero-point": -0.08, "spin–orbit": -0.06}, "dissociation_energy_of_HfCl(OH)⁻_into_these_in_ωB97M-V_eV": 6.05}, {"dissociative attachment": "e⁻ + HfCl(OH) → Hf(OH) + Cl⁻", "eV": {"ωB97M-V": 1.62, "PBE0-D3(BJ)": 1.57, "r²SCAN-D4": 1.7, "B2GP-PLYP-D3(BJ)": 1.73, "CCSD(T)": 1.67}, "agreement": "They agree on its sign, and span 0.16 eV (10% of ωB97M-V's).", "of_which_eV": {"zero-point": -0.06, "spin–orbit": -0.11}, "dissociation_energy_of_HfCl(OH)⁻_into_these_in_ωB97M-V_eV": 2.31}, {"ion pair": "e⁻ + HfCl(OH) → Hf(OH)⁺ + Cl⁻ + e⁻", "eV": {"ωB97M-V": 8.04, "PBE0-D3(BJ)": 7.99, "r²SCAN-D4": 8.08, "B2GP-PLYP-D3(BJ)": 8.17, "CCSD(T)": 8.17}, "agreement": "They agree on its sign, and span 0.18 eV (2% of ωB97M-V's).", "of_which_eV": {"zero-point": -0.03, "spin–orbit": -0.03}}]}, {"parts": [{"species": "HfCl", "name": "hafnium monochloride", "spins": {"HfCl": "doublet", "HfCl⁺": "singlet", "HfCl⁻": "triplet"}, "in_ωB97M-V_eV": {"adiabatic ionisation energy": 6.98, "adiabatic electron affinity": 0.33}}, {"species": "OH", "name": "hydroxyl radical", "spins": {"OH": "doublet", "OH⁺": "triplet", "OH⁻": "singlet"}, "in_ωB97M-V_eV": {"adiabatic ionisation energy": 12.98, "adiabatic electron affinity": 1.7}}], "thresholds": [{"bond dissociation energy at 0 K": "HfCl(OH) → HfCl + OH", "eV": {"ωB97M-V": 5.76, "PBE0-D3(BJ)": 5.6, "r²SCAN-D4": 5.78, "B2GP-PLYP-D3(BJ)": 5.84, "CCSD(T)": 5.82}, "agreement": "They agree on its sign, and span 0.24 eV (4% of ωB97M-V's).", "of_which_eV": {"zero-point": -0.12, "spin–orbit": -0.14}}, {"dissociative ionisation": "e⁻ + HfCl(OH) → HfCl⁺ + OH + 2 e⁻", "eV": {"ωB97M-V": 12.75, "PBE0-D3(BJ)": 12.52, "r²SCAN-D4": 12.61, "B2GP-PLYP-D3(BJ)": 12.81, "CCSD(T)": 12.89}, "agreement": "They agree on its sign, and span 0.37 eV (3% of ωB97M-V's).", "of_which_eV": {"zero-point": -0.11, "spin–orbit": -0.03}, "dissociation_energy_of_HfCl(OH)⁺_into_these_in_ωB97M-V_eV": 5.57}, {"dissociative ionisation": "e⁻ + HfCl(OH) → HfCl + OH⁺ + 2 e⁻", "eV": {"ωB97M-V": 18.74, "PBE0-D3(BJ)": 18.55, "r²SCAN-D4": 18.78, "B2GP-PLYP-D3(BJ)": 18.77, "CCSD(T)": 18.74}, "agreement": "They agree on its sign, and span 0.23 eV (1% of ωB97M-V's).", "of_which_eV": {"zero-point": -0.16, "spin–orbit": -0.14}, "dissociation_energy_of_HfCl(OH)⁺_into_these_in_ωB97M-V_eV": 11.56}, {"dissociative attachment": "e⁻ + HfCl(OH) → HfCl⁻ + OH", "eV": {"ωB97M-V": 5.44, "PBE0-D3(BJ)": 5.09, "r²SCAN-D4": 5.19, "B2GP-PLYP-D3(BJ)": 5.48, "CCSD(T)": 5.44}, "agreement": "They agree on its sign, and span 0.39 eV (7% of ωB97M-V's).", "of_which_eV": {"zero-point": -0.13, "spin–orbit": 0.01}, "dissociation_energy_of_HfCl(OH)⁻_into_these_in_ωB97M-V_eV": 6.13}, {"dissociative attachment": "e⁻ + HfCl(OH) → HfCl + OH⁻", "eV": {"ωB97M-V": 4.06, "PBE0-D3(BJ)": 4.02, "r²SCAN-D4": 4.17, "B2GP-PLYP-D3(BJ)": 4.1, "CCSD(T)": 4.04}, "agreement": "They agree on its sign, and span 0.15 eV (4% of ωB97M-V's).", "of_which_eV": {"zero-point": -0.12, "spin–orbit": -0.14}, "dissociation_energy_of_HfCl(OH)⁻_into_these_in_ωB97M-V_eV": 4.75}, {"ion pair": "e⁻ + HfCl(OH) → HfCl⁺ + OH⁻ + e⁻", "eV": {"ωB97M-V": 11.04, "PBE0-D3(BJ)": 10.94, "r²SCAN-D4": 11.0, "B2GP-PLYP-D3(BJ)": 11.07, "CCSD(T)": 11.11}, "agreement": "They agree on its sign, and span 0.17 eV (2% of ωB97M-V's).", "of_which_eV": {"zero-point": -0.11, "spin–orbit": -0.03}}]}], "notes": ["In ωB97M-V the lowest dissociative ionisation here is e⁻ + HfCl(OH) → Hf(OH)⁺ + Cl + 2 e⁻, at 11.62 eV. It's the lowest in the other methods too.", "In ωB97M-V the lowest dissociative attachment here is e⁻ + HfCl(OH) → Hf(OH) + Cl⁻, at 1.62 eV. It's the lowest in the other methods too."]}, "structures": [{"species": "HfCl(OH)", "spin": "singlet", "spins_relaxed": ["singlet", "triplet"], "starts_relaxed": {"by the learned potential": 50, "by DFT": 10}, "in_ωB97X-D3(BJ)": {"parts": [{"part": "Hf", "count": 1, "Hirshfeld_charge_e": 0.44}, {"part": "Cl", "count": 1, "distances_Å": {"Hf–Cl": 2.344}, "Hirshfeld_charge_e": -0.25}, {"part": "OH", "count": 1, "distances_Å": {"Hf–O": 1.899}, "Hirshfeld_charge_e": -0.19}], "angles_degrees": {"Cl–Hf–O": [156]}, "zero_point_energy_eV": 0.375, "harmonic_wavenumbers_cm⁻¹": "50 371 462 471 706 3994", "atoms_Å": "Hf 0.000 0.000 0.000; Cl -2.090 1.056 0.108; O 1.410 -1.112 0.619; H 1.959 -1.703 1.129"}}, {"species": "HfCl(OH)⁺", "spin": "doublet", "⟨S²⟩_in_ωB97M-V": 0.75, "starts_relaxed": {"by the learned potential": 20, "by DFT": 6}, "in_ωB97X-D3(BJ)": {"parts": [{"part": "Hf", "count": 1, "Hirshfeld_charge_e": 1.11, "Hirshfeld_spin": 0.97}, {"part": "Cl", "count": 1, "distances_Å": {"Hf–Cl": 2.253}, "Hirshfeld_charge_e": -0.05, "Hirshfeld_spin": 0.02}, {"part": "OH", "count": 1, "distances_Å": {"Hf–O": 1.839}, "Hirshfeld_charge_e": -0.06, "Hirshfeld_spin": 0.01}], "angles_degrees": {"Cl–Hf–O": [112]}, "zero_point_energy_eV": 0.385, "harmonic_wavenumbers_cm⁻¹": "135 445 467 472 811 3887", "atoms_Å": "Hf 0.000 0.000 0.000; Cl -1.985 0.326 1.016; O 1.070 -1.184 0.913; H 1.403 -1.804 1.569"}}, {"species": "HfCl(OH)⁻", "spin": "doublet", "⟨S²⟩_in_ωB97M-V": 0.76, "spins_relaxed": ["doublet", "quartet"], "starts_relaxed": {"by the learned potential": 40, "by DFT": 8}, "in_ωB97X-D3(BJ)": {"parts": [{"part": "Hf", "count": 1, "Hirshfeld_charge_e": -0.28, "Hirshfeld_spin": 0.99}, {"part": "Cl", "count": 1, "distances_Å": {"Hf–Cl": 2.454}, "Hirshfeld_charge_e": -0.41, "Hirshfeld_spin": 0.01}, {"part": "OH", "count": 1, "distances_Å": {"Hf–O": 1.958}, "Hirshfeld_charge_e": -0.31, "Hirshfeld_spin": 0.0}], "angles_degrees": {"Cl–Hf–O": [179]}, "zero_point_energy_eV": 0.341, "harmonic_wavenumbers_cm⁻¹": "31 39 230 242 295 611 4060", "atoms_Å": "Hf 0.000 0.000 0.000; Cl -1.967 1.388 -0.473; O 1.560 -1.111 0.407; H 2.306 -1.654 0.630"}}], "notes_on_the_results": {"doubts": ["In ωB97M-V, Hf(OH)⁺ is a mixture of spins (⟨S²⟩ is 0.22, against 0.00 for a pure singlet), and no energy is corrected for that.", "In ωB97M-V, Hf(OH)⁻ slid away from the electronic state that it started in.", "In the reference determinant of B2GP-PLYP-D3(BJ), HfCl is a mixture of spins (⟨S²⟩ is 0.90, against 0.75 for a pure doublet), which makes B2GP-PLYP-D3(BJ) less sure.", "In ωB97M-V, HfCl⁺ is a mixture of spins (⟨S²⟩ is 0.39, against 0.00 for a pure singlet), and no energy is corrected for that.", "In the reference determinant of CCSD(T), HfCl(OH) at the anion's structure is a mixture of spins (⟨S²⟩ is 0.47, against 0.00 for a pure singlet), which makes CCSD(T) less sure."]}, "run_times": ["search over shapes, conformers and spins, with the learned potential OrbMol-v2 (4 atoms): 20 s on 4 vCPUs (AMD EPYC).", "ωB97X-D3(BJ) relaxations of a neutral species, with its vibrations, and its single points in four functionals and with spin–orbit coupling, and its ions at that structure, its Hartree–Fock orbitals and its dipole in small fields, in PySCF, 5 runs (1 to 4 atoms): 20 to 671 s each on 4 vCPUs (AMD EPYC).", "CCSD(T) in a quadruple-zeta basis, in PySCF, 3 runs (4 atoms): 120 to 405 s each on 8 vCPUs (AMD EPYC, Intel Xeon).", "search over the ions' shapes, conformers and spins, with the learned potential OrbMol-v2, 2 runs (3 to 4 atoms): 22 to 27 s each on 4 vCPUs (AMD EPYC).", "ωB97X-D3(BJ) relaxations of a cation, with its vibrations, and its single points in four functionals and with spin–orbit coupling, in PySCF, 5 runs (1 to 4 atoms): 14 to 236 s each on 4 vCPUs (AMD EPYC).", "ωB97X-D3(BJ) relaxations of an anion, with its vibrations, and its single points in four functionals and with spin–orbit coupling, in PySCF, 5 runs (1 to 4 atoms): 13 to 600 s each on 4 vCPUs (AMD EPYC).", "CCSD(T) in a quadruple-zeta basis, in PySCF, 12 runs (1 to 3 atoms): 6 to 240 s each on 4 vCPUs (AMD EPYC, Intel Xeon).", "a repeat of a neutral's Hartree–Fock orbitals, in PySCF (4 atoms): 7 s on 16 vCPUs (AMD EPYC).", "a repeat of two charges' ωB97M-V single points, for the orbital between them, in PySCF (4 atoms): 56 s on 4 vCPUs (Intel Xeon)."]}